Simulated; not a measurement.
{"formula": "In4Te3", "space_group": "Pnnm", "property": "core-level shift in X-ray photoemission", "of": {"line": "In 3d", "reference": "indium, in space group 139"}, "method": {"name": "r²SCAN without spin–orbit coupling, with a core electron taken out of one atom in a supercell of 84 atoms, and the valence electrons relaxed (ΔSCF). Our own script subtracts the reference crystal's result", "program": "VASP 6.6.1, with our DFT code and pydefect 0.10.1 for a charged supercell's images", "known_error": "In our tests on 31 lines of mostly covalent crystals with a gap and no oxygen or halogen, it missed the measured shifts by 0.3 eV on average, usually too high, and by about 0.9 in diamond, AlN and ZnS, while in ionic oxides most shifts were about 1 eV too high."}, "notes": ["The hole leaves the supercell charged. The screening part includes a correction of +0.09 eV for its periodic images, with the electrons' permittivity of 15.6 to 19.2 that our DFT code gives in r²SCAN.", "Counted from the valence band's top, as the known error's measurements of such crystals are too, a shift tells as much of that top as of the atom's charge. Counted from the Fermi level, as most spectra are, the line would lie higher by up to that top's real distance from the conduction band. The top is r²SCAN's, whose error differs between kinds of state, so a small shift between two crystals with unlike tops may be the functional's.", "If the valence band's top is mainly of the p states of Te, spin–orbit coupling would raise it, and the shift with it, by tenths of an eV.", "The sites of In are numbered as the structure lists them, and a value without a site is the mean over its atoms.", "A positive shift is a higher binding energy than the reference's. The initial-state part is from the level's depth in the ground state, and the screening part is positive where the hole is screened less well than in the reference. Satellites, vibrations and surfaces are left out.", "The level's depth is from the crystal's own cell, and the screening part from two runs of the supercell with the same settings, with the hole and without. There the hole's atom is a species of its own, and the others may have softer PAW files.", "The reference was calculated at its measured structure."], "caution": "The crystal's structure or ground state is in some doubt; see the notes after the results.", "structure": {"cell": {"a": 12.838, "b": 15.713, "c": 4.454}, "sites": [["In", "4g", 0.0257, 0.1852, 0], ["In", "4g", 0.1063, 0.4292, 0], ["In", "4g", 0.1456, 0.0375, 0], ["In", "4g", 0.1554, 0.7145, 0], ["Te", "4g", 0.3525, 0.4241, 0], ["Te", "4g", 0.3598, 0.0961, 0], ["Te", "4g", 0.3628, 0.7758, 0]], "relaxed_in": "r²SCAN+rVV10", "starting_structure": "a measured one from the Crystallography Open Database"}, "values": {"binding_energy_from_the_valence_band_top_eV": 444.32, "binding_energy_shift_eV": 0.42, "initial_state_part_eV": -0.05, "screening_part_eV": 0.47, "binding_energy_from_the_valence_band_top_by_site_eV": {"In1": 444.23, "In2": 444.28, "In3": 444.36, "In4": 444.42}, "binding_energy_shift_by_site_eV": {"In1": 0.33, "In2": 0.38, "In3": 0.46, "In4": 0.52}, "initial_state_part_by_site_eV": {"In1": -0.05, "In2": -0.33, "In3": 0.05, "In4": 0.13}, "screening_part_by_site_eV": {"In1": 0.38, "In2": 0.72, "In3": 0.41, "In4": 0.39}, "counted_from": "the valence band's top", "reference_counted_from": "the Fermi level"}, "ground_state": {"method": "r²SCAN+rVV10", "program": "our DFT code", "energy_above_hull_meV_per_atom": 0, "magnetic_order": "none"}, "notes_on_the_results": {"notes": ["The remaining notes are on the crystal's structure and ground state.", "The ground state's band edges weren't searched for again with spin–orbit coupling, so its gap with that may be too wide.", "In r²SCAN+rVV10, a gap as narrow as this crystal's is often half the real one, or less."]}, "run_times": {"this_property": ["Our DFT code, r²SCAN DFPT permittivity and Born charges with their ground state (28 atoms, 48 k-points, 144-point k-mesh for the density and further k-points of its own for the field's response): 5.6 min on 16 vCPUs (AMD EPYC).", "pydefect, image-charge correction: 1 s on 4 vCPUs (AMD EPYC).", "Its runs, timed or not, include those on its reference."]}}